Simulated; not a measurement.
{"formula": "YVO4", "space_group": "I4_1/a", "property": "point defect", "of": {"defect": "Mn on Y's site"}, "method": {"name": "r²SCAN supercell at one k-point, searched from several starting structures in PBEsol, relaxed in VASP, given its energies by single points in our DFT code, corrected for its size, and set against HSE06's band edges", "program": "VASP 6.6.1 for the supercells' structures, with our DFT code for their energies, our DFT code for the band edges and the permittivity, and pydefect 0.10.1 for the correction", "known_error": "Twenty-nine levels of Ti to Cu, nearly all in tetrahedral semiconductors, were 0.2 eV from measured ones on average, but both in gaps of over 3.5 eV were 0.8 too high; formation energies were 0.5 eV off for Schottky and Frenkel pairs, nearly all in halides, and a like calculation of neutral oxygen vacancies was 0.8 eV off. All those tests but the oxygen vacancies' had VASP's energies for the supercells, and not our DFT code's. The cells weren't relaxed again in our DFT code, which would usually change the energies only slightly. A capture's relaxation and emission peak are more sensitive to that."}, "notes": ["Those differ slightly, which adds to the error of any difference between the runs, and can by itself fail a check.", "Charges from +4 to −2 were calculated, in a supercell of 60 atoms whose images lie 9.7 Å apart. There, at one mean-value k-point, away from Γ, VASP relaxed 36 defect structures with PBEsol, and then, with r²SCAN, the best at each charge that the defect held. A relaxation stops, often at its first step in the second functional, once it is predicted to gain under 4 meV more in the first or 8 meV in the second, and that gain is counted. One that runs out of steps may have up to 50 meV left. The size correction (after Kumagai and Oba) uses a static permittivity of 12.0 to 17.4 by axis.", "The remaining notes are on the crystal's structure and ground state.", "A real form can lie above another if it is made at high pressure or temperature. DFT can also misrank two forms, as r²SCAN puts rutile above anatase, and hcp Co above bcc.", "In our tests on thirteen oxides of pentavalent V, the gap in r²SCAN was from 13% narrower than the measured one to 30% wider, and more often wider."], "caution": "Some of these results are doubtful; see the notes after them.", "values": {"host_band_gap_eV": 4.4, "stable_charges": [4, 1, 0, -1], "transition_levels": [{"charges": "+4/+1", "above_valence_band_eV": 0.68, "below_conduction_band_eV": 3.72}, {"charges": "+1/0", "above_valence_band_eV": 1.47, "below_conduction_band_eV": 2.93}, {"charges": "0/-1", "above_valence_band_eV": 1.94, "below_conduction_band_eV": 2.46}], "formation_energy_with_fermi_level_at_valence_band_top_eV": {"+4": null, "+3": -1.06, "+2": -0.35, "+1": 0.04, "0": 1.51, "-1": 3.44}, "formation_energy_with_fermi_level_in_mid_gap_eV": 1.25, "growth_for_these_energies": {"favours_the_defect": "most", "chemical_potentials_from_elements_at_0_K_eV": {"Mn": null, "Y": null}, "in_equilibrium_with": null}, "unpaired_electrons": {"+4": 0, "+1": 3, "0": 4, "-1": 5}, "capture_of_a_carrier": {"charge_before": 0, "captures": "electron", "zero_phonon_line_eV": 2.46, "relaxation_energy_eV": 1.14, "mean_phonon_energy_meV": 55, "huang_rhys_factor": 20.9, "classical_barrier_to_nonradiative_capture_eV": 0.38, "emission_peak_if_radiative_eV": 1.32, "emission_width_at_300_K_eV": 0.66}}, "structure": {"origin_choice": 2, "cell": {"a": 5.028, "c": 11.203}, "sites": [["Y", "4a", 0, 0.25, 0.125], ["V", "4b", 0, 0.25, 0.625], ["O", "16f", 0.1446, 0.0034, 0.2946]], "relaxed_in": "r²SCAN", "starting_structure": "a calculated one from the Materials Project"}, "ground_state": {"method": "r²SCAN", "program": "our DFT code", "energy_above_hull_meV_per_atom": 24, "magnetic_order": "none"}, "notes_on_the_results": {"notes": ["Aligned by the mean electrostatic potential, HSE06's valence-band top lies 0.71 eV below r²SCAN's, and its conduction-band bottom 0.56 eV above r²SCAN's, whose gap is 3.14 eV with the supercell's settings. Unless it is said below, a deep level stays put while those edges move, so its depth changes by that edge's shift.", "The formation energies and levels are from single points in our DFT code with r²SCAN, at the same k-point, on the structures that VASP relaxed: the perfect cell's and the defect's at charges of +4, +3, +2, +1, 0, −1 and −2. The elements' energies are our DFT code's too, as the chemical potentials are. The structures, the spins, the orbitals that decide which states count and the relaxation that follows a capture are VASP's. So are r²SCAN's own gap and band edges above, and the energy by which the perfect crystal traps a carrier, which therefore compares only roughly with the energies here.", "The level (+4/+1) takes more than one electron at once (negative U), and there the charge +3 lies 0.26 eV higher and +2 lies 0.29 eV higher.", "At a charge of +4, it has 4 O at 1.63 Å, where Y had 8 O at 2.35 to 2.38 Å (of which 4 O are now 2.90 to 2.94 Å away), and 8 O atoms have moved 0.7 to 0.8 Å towards the defect's site. At a charge of +1, with three unpaired electrons and 92% of the atoms' spin on one Mn, it has 5 O at 1.80 to 2.00 Å, where Y had 8 O at 2.35 to 2.38 Å (of which 3 O are now 2.88 to 3.19 Å away), and lies 0.7 Å off the site. At a charge of 0, with four unpaired electrons and 92% of the atoms' spin on one Mn, it has 5 O at 1.94 to 2.13 Å, where Y had 8 O at 2.35 to 2.38 Å (of which 3 O are now 2.60 to 2.96 Å away), and lies 0.5 Å off the site. At a charge of −1, with five unpaired electrons and 95% of the atoms' spin on one Mn, it has 8 O at 2.26 to 2.46 Å, where Y had 8 O at 2.35 to 2.38 Å.", "At a charge of 0 the defect can capture an electron from the conduction-band bottom, which frees 2.46 eV. The atoms then move, by 4.4 amu^½ Å in mass-weighted distance, and give 1.14 eV to phonons, so the emission peaks at 1.32 eV. Of that relaxation, 0.28 eV is the correction for the cell's size, mostly for the ions' polarisation beyond it. The motion and its forces are only those within the cell. By the forces that set off that motion, the phonons' mean energy is 55 meV, and so the Huang–Rhys factor is 21. That makes the band 0.59 eV wide at half its height in the cold, and 0.66 eV at 300 K. The two states' parabolas cross 0.38 eV up, which is the classical barrier to capture without light. Any error in HSE06's gap passes into these energies. Stiff modes rule the phonons' mean energy, so the Huang–Rhys factor is a lower bound. This isn't the light of a transition within Mn's own d or f shells, which wasn't calculated. The electron is taken from its band's edge, though by this method it first traps itself in this crystal, by 0.64 eV, which would lower the zero-phonon line by as much. In our tests in GaN, this method's emission peaks were 0.15 to 0.9 eV too low.", "At a charge of +3 at least one starting structure didn't settle, or rearranged the whole cell, and is left out. Where Mn has a partly filled d or f shell, its levels are less sure, since r²SCAN misplaces such a shell.", "These numbers aren't settled, and are only for information. With the Fermi level at the valence-band top, the formation energy came out at 9.59 eV at a charge of −2.", "O₂ is taken as no richer than at 1000 K and 1 bar, and all else is at 0 K. With the Fermi level near enough to the valence-band top, or less than 0.95 eV below the conduction-band bottom, its energy may be below zero, and if so it would form until it had pushed the Fermi level back.", "The level (+4/+1) lies inside r²SCAN's own valence band, and would leave the gap if it moved with that edge to HSE06's. Places off the site weren't searched at a charge of +4, and so small an ion may lie lower at one. Only the nearest neighbours are listed, so longer bonds may be left out. In such a compound of V, HSE06's gap may be too wide as well as too narrow, and the levels' depths err with it. The edges' error also passes into the formation energies of charged states, and of those with a shallow or localised carrier.", "At one or more charges, the potentials at the distant atoms, on which the correction for the supercell's size is aligned, disagree among themselves. So that correction is unusually uncertain there, and the values that it's likeliest to spoil aren't given.", "A further or more stable competing phase may rule out the chemical potentials that this study found for its formation energies, so those potentials aren't given. The formation energies themselves would hardly change.", "The remaining notes are on the crystal's structure and ground state.", "The crystal lies 24 meV per atom above another structure of this formula, a measured one (COD 9009764) in space group I4_1/amd."]}, "run_times": {"this_property": ["Our DFT code, r²SCAN single point (12 atoms, 75 k-points): 4 s on 4 vCPUs (Intel Xeon 6975P-C).", "Our DFT code, HSE06 single point with band energies (12 atoms, 32 k-points, bands at 2 k-points): 19 s on 16 vCPUs (Intel Xeon).", "Our DFT code, r²SCAN single point with band energies (12 atoms, 128 k-points, bands at 4 k-points): 6 s on 4 vCPUs (AMD EPYC).", "Our DFT code, r²SCAN DFPT Γ-point phonons, permittivity and Born charges with their ground state (12 atoms, 75 k-points, further k-points of its own for the field's response): 27 s on 4 vCPUs (Intel Xeon 6975P-C).", "pydefect, finite-size charge corrections, 37 runs: 1 to 3 s each on 4 vCPUs (AMD EPYC), summing to 82 s.", "Our DFT code, r²SCAN single point, 8 runs (60 atoms, 1 k-point): from 20 s to 75 s (spin-polarised, charged cell) on 4 vCPUs (Intel Xeon), summing to 6.5 min.", "Its runs, timed or not, include those on the perfect crystal, and any on an element, but not those behind its hull of competing phases."]}}